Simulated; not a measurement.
{"fragment": "Cl", "formula": "Cl", "covered_by": "O*, 20 in the cell, or 13.7 a nm²", "face": "θ-CuAl₂(001)", "about": "Part of a network of reactions for the thermal atomic layer deposition of CuAl2 on itself. The slab was cut from the crystal at rev-vdW-DF2's lattice (a = 6.044, c = 4.870 Å), and is 7.1 Å thick, with its lowest 55% of atoms held and Al outermost. In rev-vdW-DF2 it had the lowest surface energy of 29 endings of 9 low-index faces that aren't polar, each in its smallest cell, at chemical potentials midway between those of the film's equilibria with its two neighbouring solids. In rev-vdW-DF2's tests of this slab with Cl, CO and an adatom, a finer k-mesh than the energies' moved an energy of adsorption by up to 0.07 eV (5.8%), a wider cell (where the site was the same) by 0.02 eV (1.8%), and more held layers by 0.10 eV (8.0%), where the percentages are of those energies' mean size. The film is taken to be this form of the crystal, though it may grow in another, or be amorphous.", "method": "Plane-wave PAW DFT in our DFT code. rev-vdW-DF2 made the structures and vibrations, from starts that learned potentials proposed, and r²SCAN+rVV10, optB88-vdW and RPBE are single points on those structures. optB88-vdW is close kin to rev-vdW-DF2, so their agreement shows little. RPBE has no dispersion, so it binds large fragments too weakly, to the slab and to each other. A star marks what is adsorbed. Energies are electronic, with no zero-point energy unless they say so. PET-MAD ran with D3 dispersion. The slab is Al64Cu24, with its lowest 48 atoms held, in a cell of 1.46 nm² by 25 Å, with a dipole correction. Its k-mesh is 3×3 for structures and 3×3 for energies, which are extrapolated from a Gaussian smearing of 0.2 eV. Each energy had a search for lower electronic states. rev-vdW-DF2's also tested for a magnet, and the other methods have spin only where it found one. In a bond or a structure the slab's atoms are marked (s) and the layer's (l), and z is from the slab's highest atom under the layer alone. Atoms count as bonded within 1.22 times the sum of their covalent radii plus 0.1 Å, and hollows of different stacking aren't told apart. Wavenumbers are with the slab held still, so by the reduced mass the stretch of a bond to one of its atoms is too low, by up to about half where that atom is much the lighter. The layer is held still too, so the stretch of a heavy atom's bond to one of its light atoms can be several times too low. The layer's copies are spectators, and whatever the equation names is added to them. Every structure has that same count, which stay whole on the slab but are arranged anew, and its energy is taken against the layer alone, as its own search arranged it, which needn't be the lowest way. What is added can squeeze the spectators into the rest of a small cell, which can cost more than on a wide face at this coverage. Only a metal atom that is added, bare or in a complex, may bond to spectators, and not if one of its ligands is their like. Any other bond to one counts as another species, and so as another step. Whether such a layer would form, or last at a process's temperature, isn't tested here.", "the_layer_alone_in_rev-vdW-DF2": {"copies_by_their_bonds": {"O to 3 Al": 12, "O to 2 Al and 1 Cu": 6, "O to 2 Al": 2}, "copies_under_a_slab_atom": 3, "it_rebuilds_the_face": "It moves atoms of the slab by up to about 1.8 Å."}, "known_errors": ["Against 9 binding energies of H, O and small molecules on Ru, Rh and Ir, derived from measurements, the mean absolute error was 0.33 eV (29% of the mean size) in rev-vdW-DF2, 0.49 (43%) in r²SCAN+rVV10, 0.33 (29%) in optB88-vdW and 0.29 (25%) in RPBE. In rev-vdW-DF2, all of them were too strong. RPBE's error is mostly that of NH₃ and two alkanes, which it binds too weakly or not at all. In rev-vdW-DF2, 7 differences between them of over 0.2 eV (0.61 on average) were 25% off, and 100% had the right sign. So rev-vdW-DF2 missed our pass mark (0.2 eV and 25%, with differences under 50% off and 85% right in sign). Trends between faces are barely tested. No measured case had a halogen, a precursor or a large ligand, or was on Mo or a compound.", "That check is of clean faces. Among spectators only two values were checked, water's binding among O on Ru and CO's barrier to burning among O on Rh (with 0.44 of a layer, against the measured 0.5), and the mean absolute error was 0.18 eV (20% of the mean size) in rev-vdW-DF2, 0.33 (37%) in r²SCAN+rVV10, 0.18 (21%) in optB88-vdW and 0.27 (30%) in RPBE. These are too few for a pass.", "A lower arrangement may exist. A fragment that is no step's reactant has seldom had such a start.", "Of 161 random states and tops on covered faces, a search twice as long from another seed found one lower by over 0.1 eV for 29 (18%), by 1.12 eV at most, and only a higher one for 25. It found one for 1 of the 2 that had none.", "In 14 random cases with no spin in the narrower cells, VASP's r²SCAN+rVV10 gave the saddles' heights over their two ends within 0.008 eV of this program's on average (1.0% of their mean size), and 0.04 eV at worst."], "search": "The learned potential PET-MAD relaxed 56 starts, and then 32 changes to the lowest. Some were set aside, as one of the slab's atoms left its site (1 start); two spectators came within bonding distance (1 start). Another learned potential relaxed the lowest again. DFT relaxed 4 of the proposed structures.", "reaction": "Cl(g) → Cl*", "its_energy_eV": {"covered": {"r²SCAN+rVV10": -4.57, "optB88-vdW": -4.63, "RPBE": -4.18, "signs": "agree"}, "clean": {"rev-vdW-DF2": -3.9, "r²SCAN+rVV10": -3.91, "optB88-vdW": -3.94, "RPBE": -3.58}}, "rise_from_the_clean_face_eV": {"rev-vdW-DF2": -0.6, "r²SCAN+rVV10": -0.66, "optB88-vdW": -0.69, "RPBE": -0.6, "range": "0.09 eV, 14% of their mean size (0.09 eV without RPBE)", "signs": "agree"}, "in_rev-vdW-DF2": {"bonded": "Cl to 2 Al", "bonded_on_the_clean_face": "Cl to 1 Al", "bonds_to_the_slab_Å": {"Cl1–Al(s)": [2.36, 2.38]}, "bader_charge_e": -0.82, "work_function_eV": {"the_layer_alone": 4.37, "with_it": 4.47}, "wavenumbers_cm-1": "106 165 263", "to_the_nearest_spectators_Å": ["Cl1–O(l) 2.79", "Cl1–O(l) 3.15", "Cl1–O(l) 3.28"], "structure_Å": "Cl1 0.00 0.00 1.92; Al(s) -1.32 1.36 0.50; Al(s) 1.59 0.41 0.20; O(l) 0.30 1.69 -0.29; O(l) -2.55 0.11 0.07; O(l) 1.89 -1.35 -0.41"}, "notes_on_the_results": {"doubts": ["Cl*, with the layer, moves an atom of the slab by about 2.35 Å, so it doesn't simply lie on the face as that was cut."]}, "run_times": ["a search for a fragment's layers with the learned potential PET-MAD (120 atoms): 2,505 s on 16 vCPUs (AMD EPYC).", "anneals by molecular dynamics, and relaxations with a learned potential, and not DFT (108 atoms): 103 s on one shared H100.", "relaxations with a learned potential, and not DFT, 2 runs (108 to 109 atoms): 1 to 2 s each on one shared H100.", "rev-vdW-DF2 relaxation of a slab in our DFT code, 9 runs (108 to 109 atoms): 88 to 529 s each on 16 vCPUs (AMD EPYC, Intel Xeon).", "rev-vdW-DF2 single point on a slab in our DFT code, with a search for lower electronic states, 6 runs (108 to 109 atoms): 48 to 301 s each on 16 vCPUs (AMD EPYC, Intel Xeon).", "a search for a fragment's poses with the learned potential PET-MAD (89 atoms): 58 s on 16 vCPUs (AMD EPYC).", "a search for a fragment's poses among spectators with the learned potential PET-MAD (109 atoms): 366 s on 16 vCPUs (AMD EPYC).", "r²SCAN+rVV10 single point on a slab in our DFT code, with a search for lower electronic states, 3 runs (108 to 109 atoms): 135 to 522 s each on 16 vCPUs (AMD EPYC, Intel Xeon).", "optB88-vdW single point on a slab in our DFT code, with a search for lower electronic states, 3 runs (108 to 109 atoms): 47 to 57 s each on 16 vCPUs (AMD EPYC).", "RPBE single point on a slab in our DFT code, with a search for lower electronic states, 3 runs (108 to 109 atoms): 76 to 150 s each on 16 vCPUs (Intel Xeon).", "rev-vdW-DF2 force constants of an adsorbate by finite differences in our DFT code (109 atoms): 199 s on 16 vCPUs (AMD EPYC)."]}